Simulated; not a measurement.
{"film": "amorphous Ga–Zn oxide (Ga:Zn = 1:2)", "defect": "an oxygen vacancy", "method": "Plane-wave PAW DFT in VASP 6.6.1, with the potentials In_d, Ga_d_GW, Zn, O and H, at 450 eV, in a periodic amorphous cell of about 72 metal atoms, made self-consistent at the one k-point (¼, ¼, ¼). Each run begins with a rough one in PBEsol, which in a charged cell gives a BRMIX warning, as it starts from neutral atoms. Every run is a single point at a structure that r²SCAN relaxed in our DFT code, in a cell that a learned potential had quenched. A defect's structure is a minimum from a search about one site. It needn't be the lowest there, nor its charge the stable one. The cell has one defect for about 100 O, and a uniform background cancels any charge. Its O are matched to the perfect film's by the least movement, which also names any vacant site, and a distance from the defect is from the nearest of that site and its H. r²SCAN and LAK are meta-GGAs, and HSE06 is a screened hybrid. A shift is a core electron's binding energy, as XPS sees it, less its element's mean in the perfect cell. An initial-state shift has no hole, and is that of the depth of r²SCAN's 1s level, for the metals too. A shift with the hole comes from the cost in total energy of taking an electron from one atom's O 1s, In 3d, Ga 2p or Zn 2p shell and out of the cell, while the valence electrons relax, without spin, and the atoms and the other core electrons are held. That cost less the 1s level's depth is set against its mean over eight O, or two atoms of that metal, drawn at random from the perfect cell, and the difference is added to the initial-state shift. A defect's cell is aligned with the perfect one on the levels of the half of the atoms that lie furthest from the defect. The atoms described are any hydroxyl's O, the nearest metal to any H on metal and, where electrons are trapped, the nearby metal or pair of metals whose spheres gain most s electrons in r²SCAN. Beside an H, those must also match the metals that hold the electrons in our DFT code. If that leaves no O or no metal, the most changed one is added, which is that within 4 Å whose 1s level the defect moves most, up or down. In, Ga and Zn count as bonded to O within 2.65, 2.35 and 2.5 Å, and to H within 2.45, 2.2 and 2.25, and H to O within 1.3.", "film's_making": "The film is modelled by 7 cubic, periodic and stoichiometric cells of 156 atoms, with no surface and no hydrogen of their own. A learned potential cooled each from a melt, at 30 K/ps from 1,900 to 700 K, at no pressure. Most compositions were cooled more slowly, but those like this one then tend to crystallise. 1 more of this film's cells was dropped for beginning to crystallise. r²SCAN relaxed the cells to zero pressure, though a cube keeps a shear stress of about 1 GPa, and aged them: it put a vacancy (neutral, and +2) or a proton at each O, or a hydride beside each metal atom, relaxed, undid that and relaxed again, and kept any form that was over 0.04 eV lower with no O–O or metal–metal bond. A wider search can still find lower ones. A sputtered or ALD film isn't made so, and its structure may differ.", "known_errors": "An initial-state shift can have the wrong sign beside a defect: in our first 450 or so defects, r²SCAN's hole added 0.4 to 1.0 eV at a hydroxyl, and took 0.3 to 1.0 eV from a metal with trapped electrons, 0.2 ± 0.1 from a hydride's metal and 0.1 ± 0.2 from an O beside a vacancy. Beside a charged defect that was alone, with no free carriers, the shifts would be roughly 0.2 eV higher for each positive charge and lower for each negative one, which can be 100% of them, and that isn't added. The few drawn atoms leave the zero of the shifts with a hole unsure by about 0.04 eV, or 8% of a shift of 0.5 eV. In five defects' cells, a cutoff of 600 eV or four k-points moved r²SCAN's shifts by at most 0.01 eV, or 2% of their mean size. Between gases, such shifts were within about 5% of those of PySCF with all electrons, though each metal had only two or three gases. No larger cell was tried, and no second code has repeated a film.", "lab_check": "Against hydroxyls' measured O 1s shifts in eight crystalline hydroxides and oxyhydroxides, r²SCAN's were 14% (0.16 eV) off on average, mostly too small, which passes our bar of 25%. LAK's and HSE06's were 12% off. In amorphous InGaZnO₄, ZnGa₂O₄ and ZnAl₂O₄, seven separations of O 1s from a metal's line, less the same in that metal's own oxide, were 92% (0.23 eV) off in r²SCAN, which misses that bar, though the sources themselves scatter by 0.1 to 0.3 eV. The shifts of metal–metal bonds in GaSe and InSe had the right sign and were 33% too small, but are too few for a test. No shift at a vacancy or a hydride was checked.", "series": "XPS shifts: oxygen vacancies in amorphous Ga–Zn oxide (Ga:Zn = 1:2)", "cell": {"name": "cell 1, site 123", "atoms_with_no_defect": "Ga24 Zn48 O84", "side_Å": 12.56, "film's_density_g/cm³": 5.14}, "charge": "0", "metals_about_the_vacant_site_in_the_perfect_film": "GaZn3", "atoms_within_4_Å_of_the_defect_or_described_below,_by_their_numbers_in_this_cell,_xyz_in_Å": "the vacant site: 0.00 0.00 0.00; Zn 33: -1.06 -0.48 -0.98; Ga 15: 0.59 -1.32 0.80; Zn 59: -0.52 1.00 1.62; O 94: -0.01 -0.14 -2.55; O 116: 2.38 -0.71 1.10; O 93: -1.51 -0.46 2.33; O 133: -2.93 -0.04 -0.54; O 84: 1.12 -2.82 -0.27; Zn 66: 3.03 0.82 0.13; Zn 42: 1.13 1.34 -2.62; O 86: 0.72 2.37 1.97; O 115: 2.30 1.96 -1.17; O 128: -2.23 2.08 1.50; Zn 30: -3.07 -1.04 1.21; O 131: 0.48 -2.44 2.42; O 77: -1.50 -2.80 -1.58; Ga 23: 0.24 -3.48 -1.71; Zn 65: -1.34 3.66 0.89", "atoms": [{"line": "O 1s of atom 93", "is": "the most changed O within 4 Å", "neighbours_(and_how_many_O_each_metal_has)": "Ga at 1.83 Å (4 O), Zn at 1.90 Å (3 O), Zn at 2.01 Å (4 O)", "from_the_defect_Å": 2.82, "in_the_perfect_film": "Ga at 1.86 Å (4 O), Zn at 1.95 Å (4 O), Ga at 2.12 Å (5 O), Zn at 2.15 Å (4 O)", "moved_from_there_Å": 0.34, "initial-state_shift_in_r²SCAN_eV": -0.74, "of_which_the_change_from_the_perfect_film_eV": -0.59, "shift_with_the_hole_eV": {"r²SCAN": -0.92, "LAK": -0.96, "HSE06": -0.97}}, {"line": "Ga 2p of atom 15", "is": "a metal with a share of the trapped electrons", "neighbours": "O at 1.92, 1.92 and 1.97 Å; nearest metal Zn at 2.57 Å", "from_the_defect_Å": 1.65, "in_the_perfect_film": "O at 1.89, 1.90, 1.91, 1.96 and 2.12 Å; nearest metal Zn at 2.83 Å", "moved_from_there_Å": 0.42, "s_electrons_gained_in_r²SCAN": 0.15, "initial-state_shift_in_r²SCAN_eV": 0.04, "of_which_the_change_from_the_perfect_film_eV": -0.11, "shift_with_the_hole_eV": {"r²SCAN": -0.47, "LAK": -0.49, "HSE06": -0.51}}], "other_atoms_within_4_Å": {"columns": "the atom (and its neighbours), its distance from the defect in Å, its initial-state shift in r²SCAN, and the change in that from the perfect film, in eV", "rows": ["Zn 33 (3 O, was 4 O) 1.52 0.63 0.40", "Zn 59 (3 O, was 4 O) 1.98 0.43 0.48", "O 94 (Zn3) 2.55 -0.56 -0.03", "O 116 (GaZn3) 2.72 0.24 0.07", "O 133 (Zn4) 2.98 -0.17 -0.10", "O 84 (Ga2Zn) 3.05 0.05 -0.04", "Zn 66 (4 O) 3.14 0.23 -0.03", "Zn 42 (4 O) 3.15 -0.32 -0.07", "O 86 (Zn3, was Zn4) 3.17 -0.63 -0.28", "O 115 (Zn4) 3.24 -0.21 -0.04", "O 128 (Zn4) 3.41 -0.21 -0.33", "Zn 30 (4 O) 3.46 -0.46 -0.32", "O 131 (Ga2Zn2) 3.47 -0.02 -0.03", "O 77 (Ga2Zn2) 3.55 0.65 0.00", "Ga 23 (4 O) 3.88 0.29 -0.12", "Zn 65 (4 O) 3.99 -0.28 -0.24"]}, "initial-state_shifts_in_r²SCAN_of_the_cell's_83_O": {"mean_change_from_the_perfect_film_of_the_10_within_4_Å_eV": -0.14, "greatest_eV": {"here": 1.06, "at_the_same_sites_in_the_perfect_film": 1.04}, "number_over_+0.8_eV": {"here": 3, "at_the_same_sites_in_the_perfect_film": 3}}, "mean_seconds_for_one_hole_on_16_vCPUs,_with_the_last_two_starting_from_r²SCAN's_orbitals": {"the start in PBEsol": 296, "r²SCAN": 383, "LAK": 351, "HSE06": 2450}, "run_times": ["r²SCAN ground state, with core levels and field gradients, in VASP, 2 runs (155 to 156 atoms): 458 to 588 s each on 16 vCPUs (AMD EPYC, Intel Xeon).", "single points with a core hole in r²SCAN, then LAK, then HSE06, in VASP, 2 runs (155 atoms): 3,184 to 3,781 s each on 16 vCPUs (AMD EPYC, Intel Xeon).", "LAK ground state, with core levels and field gradients, in VASP (155 atoms): 677 s on 16 vCPUs (AMD EPYC).", "HSE06 ground state, with core levels and field gradients, in VASP (155 atoms): 2,741 s on 16 vCPUs (Intel Xeon)."]}